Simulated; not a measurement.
{"formula": "MgSe", "space_group": "P6_3mc", "property": "point defect", "of": {"defect": "interstitial Se"}, "method": {"name": "DD-RSH-CAM supercell at one k-point, with the atoms held where r²SCAN+rVV10 left them after a search in PBEsol, and corrected for its size", "program": "VASP 6.6.1, with our DFT code for the band gap and the permittivities, and pydefect 0.10.1 for the correction", "known_error": "This sort of defect wasn't checked systematically, but donors' levels deeper than 0.1 eV were 0.4 eV from measured ones on average, and anion vacancies' 0.2 eV."}, "notes": ["Charges from +4 to −2 were calculated, in a supercell of 48 atoms whose images lie 10.8 Å apart. There, at one mean-value k-point, away from Γ, VASP relaxed 27 defect structures with PBEsol, and then, with r²SCAN+rVV10, the best at each charge that the defect held. A relaxation stops, often at its first step in the second functional, once it is predicted to gain under 4 meV more in the first or 8 meV in the second, and that gain is counted. One that runs out of steps may have up to 50 meV left. The size correction (after Kumagai and Oba) uses a static permittivity of 6.5 to 7.0 by axis.", "Each charge's spin was chosen in PBEsol, at a k-point that splits degenerate levels, so a higher one may be the true one. Only the nearest neighbours are listed, so longer bonds may be left out.", "The remaining notes are on the crystal's structure and ground state.", "A real form can lie above another if it is made at high pressure or temperature. DFT can also misrank two forms, as r²SCAN puts rutile above anatase, and hcp Co above bcc.", "The gap in r²SCAN+rVV10 is typically 20 to 30% too narrow, by our tests."], "caution": "Some of these results are doubtful; see the notes after them.", "structure": {"cell": {"a": 4.208, "c": 6.791}, "sites": [["Mg", "2b", "1/3", "2/3", 0], ["Se", "2b", "1/3", "2/3", 0.3787]], "relaxed_in": "r²SCAN+rVV10", "starting_structure": "a calculated one from the Materials Project"}, "values": {"host_band_gap_eV": 4.63, "stable_charges": [2, 1, 0, -2], "transition_levels": [{"charges": "+2/+1", "above_valence_band_eV": 0.98, "below_conduction_band_eV": 3.65}, {"charges": "+1/0", "above_valence_band_eV": 1.11, "below_conduction_band_eV": 3.52}, {"charges": "0/-2", "above_valence_band_eV": 3.4, "below_conduction_band_eV": 1.23}]}, "ground_state": {"method": "r²SCAN+rVV10", "program": "our DFT code", "energy_above_hull_meV_per_atom": 19, "magnetic_order": "none"}, "notes_on_the_results": {"notes": ["VASP then ran DD-RSH-CAM on eight of the defect's structures and on the perfect cell, with the atoms held. Those are the states that were stable in r²SCAN or might become so, and the hybrid hasn't tested any other charge. The valence-band top is the perfect cell's highest level, moved by r²SCAN's step from its k-point to the true top, and the gap of 4.6 eV is DD-RSH-CAM's by our DFT code. DD-RSH-CAM's share of exact exchange falls from 100% at short range to 24% at long range, which is the inverse of the crystal's electronic permittivity, and is half way between at 0.4 Å.", "As the Fermi level rises through the gap, the defect's charge goes from +2 to +1, then 0, then −2. (+2/+1) lies 0.98 eV above the valence-band top and 3.65 eV below the conduction-band bottom. (+1/0) lies 1.11 eV above the valence-band top and 3.52 eV below the conduction-band bottom. (0/−2) lies 3.40 eV above the valence-band top and 1.23 eV below the conduction-band bottom. It takes more than one electron at once (negative U), and there the charge −1 lies 0.47 eV higher.", "Counting from the valence-band top, the study from r²SCAN+rVV10's energies, in HSE06's gap of 3.7 eV, has (+2/+1) at 0.43 eV; (+1/0) at 0.66 eV; (0/−2) at 2.71 eV. That puts (+2/+1) 3.25 eV, (+1/0) 3.02 eV and (0/−2) 0.98 eV below HSE06's conduction-band bottom.", "At a charge of −2, it has 6 Mg at 2.65 to 2.70 Å and 3 Se at 3.17 Å. At a charge of 0, it has 1 Se at 2.41 Å and 3 Mg at 2.50 to 2.69 Å, and one Se atom has moved 1.3 Å away from it. At a charge of +1, with one unpaired electron and 73% of the atoms' spin on two Se, it has 1 Se at 2.34 Å and 2 Mg at 2.59 to 2.77 Å, and one Se atom has moved 1.3 Å away from it. At a charge of +2, it has 3 Se at 2.42 to 2.93 Å and 1 Mg at 2.54 Å, and one Mg atom has moved 1.6 Å away from it.", "At a charge of +4, DD-RSH-CAM leaves a force of 0.8 eV/Å, net of any in the perfect cell, on an atom of a localised state that misses being stable by 0.04 eV, so that state might gain up to some tenths of an eV by relaxing.", "At a charge of +4 and +3 at least one starting structure didn't settle, or rearranged the whole cell, and is left out.", "The charge +1 is stable by only 0.07 eV, which is within this method's error, so it may not be stable at all.", "The remaining notes are on the crystal's structure and ground state.", "The crystal lies 19 meV per atom above another structure of this formula, a measured one (COD 9008673) in space group Fm-3m."]}, "run_times": {"this_property": ["Our DFT code, r²SCAN DFPT permittivity and Born charges with their ground state (4 atoms, 144 k-points, 144-point k-mesh for the field's response in a reduced basis): 90 s on 4 vCPUs (Intel Xeon).", "Our DFT code, RPA@r²SCAN dielectric matrix at one q-point with its ground state (4 atoms, 2×2×2 k-mesh, 935 empty bands, 150 eV screening cutoff): 5 s on 16 vCPUs (AMD EPYC).", "Our DFT code, DD-RSH-CAM single point (4 atoms, 75 k-points): 6 s on 16 vCPUs (AMD EPYC).", "Our DFT code, DD-RSH-CAM's screened stand-in single point with band energies (4 atoms, 75 k-points, bands at 1 k-point): 8 s on 16 vCPUs (AMD EPYC).", "Our DFT code, r²SCAN single point, 2 runs (4 atoms): 3 s (144 k-points) and 4 s (486 k-points) on 4 vCPUs (AMD EPYC).", "Our DFT code, r²SCAN single point with band energies, 3 runs (4 atoms): from 2 s (144 k-points, bands at 3 k-points) to 5 s (144 k-points, bands at 64 k-points) on 4 vCPUs (AMD EPYC), summing to 10 s.", "Our DFT code, HSE06 single point with band energies (4 atoms, 75 k-points, bands at 1 k-point): 11 s on 16 vCPUs (Intel Xeon).", "Our DFT code, r²SCAN DFPT Γ-point phonons, permittivity and Born charges with their ground state (4 atoms, 144 k-points, 144-point k-mesh for the field's response in a reduced basis): 48 s on 4 vCPUs (AMD EPYC).", "pydefect, finite-size charge corrections, 41 runs: 2 to 3 s each on 4 vCPUs, summing to 90 s.", "Its runs, timed or not, include those on the perfect crystal, and the semilocal search for the defect's structures."]}}